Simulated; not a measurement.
{"material": "amorphous SiO₂/largely crystalline HfO₂ with an oxide layer of 75% Ce and 25% Sc", "family": "dipole layers between amorphous silica and largely crystalline hafnia", "design": {"dopant": "Ce", "codopant": "Sc", "share": 25}, "added_cations_1e14_per_cm2": {"Ce": 5.44, "Sc": 1.81}, "method": "Learned potentials made this structure. NEP89 quenched the two films, and PET-MAD relaxed them, and then, with every mass set to 25 u, melted the middle of the stack at 5000 K, held it at 3200 K for 4.5 ps, cooled it to 1400 K in 9 ps and then to 100 K, and relaxed it. r²SCAN at 500 eV (PAW, Γ point, dipole correction) then relaxed it for up to 12 steps, towards 0.12 eV/Å. Atoms tagged 0 stayed where the potentials put them, and those tagged 2 moved as one body. The undoped stacks' and crystalline oxides' values were calculated beforehand in the DFT code, with the same PAW files. A threshold shift is the vacuum step of a blank, which is the same stack with a layer of HfO₂, less this stack's.", "check_against_measurements": "This method missed its check: for six elements, differences between mean shifts were 0.32 V off, where 0.25 was allowed and predicting no change gives 0.44. That supports a large change's direction, and not its size. The other quantities are unchecked. No measured shift was compared for Ce. Measured with Sc alone, in other stacks: −0.05 V for a whole film of its oxide, with fixed charge taken out (Adachi et al., ECS Transactions 11(4), 157, 2007).", "limits": "There is no silicon channel, gate metal or fixed charge, and the layer was put at the interface by hand. The potentials have no explicit long-range electrostatics. PET-MAD's energies favour large dipoles more than r²SCAN's do, so it probably exaggerates differences between layers. The slab's free faces can set its gap. The melt's height is fixed by an assumed volume for each oxide, which the added thickness mostly repeats.", "note": "This is one small glass. Its step scatters from glass to glass by 0.6 to 1.2 V, depending on the layer, so only the mean of many is a prediction. A state's shares are as the DFT code divides it among the atoms, and another division would give other shares.", "zero_of_the_shifts": "The blank only adds HfO₂ to HfO₂, which should shift nothing, yet its vacuum step lies 0.26 ± 0.05 V from that of the stack with no layer, for an unknown cause. So the zero of these shifts is unsure by about that much, and those from the blank were mostly more negative than the measured ones.", "threshold_shift_of_all_cells_V": {"mean": -0.376, "standard_error": 0.057, "cells": 125, "mean_from_the_stack_with_no_layer": -0.111}, "r2SCAN": {"vacuum_step_hafnia_less_silica_eV": -1.725, "slab_gap_eV": 1.645, "highest_filled_state_shares": {"O": 0.93, "Si": 0.03, "Hf": 0.0, "Ce": 0.04, "Sc": 0.0}, "lowest_empty_state_shares": {"O": 0.04, "Si": 0.0, "Hf": 0.0, "Ce": 0.96, "Sc": 0.0}, "threshold_shift_V": 0.342, "largest_force_left_eV_per_angstrom": 0.101, "dopants": {"Ce": {"effective_coordination_number": 4.86, "oxygen_bond_angstrom": 2.22, "share_of_its_oxygens_on_Si": 0.35, "share_of_its_oxygens_on_Hf": 0.48}, "Sc": {"effective_coordination_number": 4.52, "oxygen_bond_angstrom": 2.063, "share_of_its_oxygens_on_Si": 0.11, "share_of_its_oxygens_on_Hf": 0.67}}, "Si_O_Si_bridges": 42, "oxygens_on_one_Si": 12, "O_O_bonds": 0}, "structure_from_the_learned_potentials": {"cell_angstrom": [10.5, 10.5, 29.0], "elements": "O O O O O O O O Si O Si O O O Si O Si O O Si O Si O O Si Si Si O O O Si O O O Si O Si O O O Si O O O O O O O O Si Si Si Si O Si O O O O Si O O Si O Si O Si O O O Si Si Hf O O Hf Hf O O O O Hf O O O O O Hf O Hf O O O O Hf O O Hf O Hf O Hf O O O O O O Hf O O O O Hf Hf Hf O Hf O O Hf O O O Hf O Hf O O O Hf Hf O O Hf O Hf O O O Hf O Hf O O O O O Ce O O Ce O O Ce O Sc O Ce Ce O O Sc Ce O O O", "tags": "00101010110110110010100000011110010101010110100010100010111100111010101121212222121221211112112121121212221122221211212211212212212211211112121111111111111111111111111", "positions_angstrom": [[5.346, 7.885, 5.367], [6.791, 5.822, 5.768], [0.898, 9.663, 10.175], [0.037, 2.566, 6.583], [9.388, 7.901, 10.25], [3.437, 4.273, 8.002], [0.452, 4.825, 13.3], [1.665, 0.792, 5.615], [5.336, 7.193, 11.38], [7.734, 9.96, 10.304], [1.586, 2.216, 6.377], [7.274, 4.642, 9.813], [1.41, 0.771, 20.35], [2.336, 8.826, 7.114], [8.028, 0.791, 9.403], [1.762, 3.646, 9.747], [7.77, 0.373, 6.216], [4.191, 5.452, 5.744], [8.762, 3.395, 11.619], [1.474, 7.513, 7.59], [6.029, 3.524, 11.88], [8.383, 5.905, 6.037], [7.542, 0.557, 7.812], [5.347, 9.317, 7.564], [9.937, 8.491, 5.827], [5.214, 8.133, 8.678], [2.143, 9.734, 5.752], [1.184, 7.512, 11.707], [5.275, 4.042, 16.376], [4.562, 8.027, 10.15], [4.309, 0.75, 13.804], [5.153, 6.782, 7.763], [8.458, 3.424, 7.903], [3.333, 3.401, 11.987], [2.932, 2.97, 8.817], [6.934, 7.57, 11.395], [5.375, 6.476, 6.166], [9.643, 1.08, 9.756], [8.534, 5.994, 7.662], [7.072, 8.735, 14.338], [9.028, 3.075, 6.405], [1.541, 9.758, 14.729], [9.856, 5.007, 9.654], [8.937, 9.77, 5.917], [1.658, 4.038, 15.931], [9.098, 7.178, 5.291], [3.725, 9.862, 5.312], [1.899, 6.135, 6.81], [7.159, 1.99, 10.042], [8.52, 4.809, 8.773], [7.807, 8.338, 10.209], [2.922, 4.879, 6.571], [5.168, 9.394, 5.935], [10.449, 7.977, 7.282], [0.206, 0.458, 10.863], [0.84, 8.941, 5.048], [6.878, 8.002, 8.947], [3.696, 0.79, 12.28], [10.048, 10.494, 12.262], [3.05, 1.931, 11.329], [6.382, 10.398, 5.502], [2.355, 1.893, 7.764], [5.505, 8.424, 14.166], [3.769, 2.021, 9.859], [7.31, 3.381, 10.888], [8.192, 1.866, 5.708], [4.677, 4.343, 12.283], [2.261, 3.598, 5.78], [1.429, 7.311, 9.184], [8.988, 4.465, 5.553], [0.543, 8.072, 10.335], [6.911, 1.505, 14.964], [3.797, 2.453, 23.526], [4.798, 5.674, 11.304], [2.508, 4.206, 23.896], [2.221, 0.527, 16.231], [1.132, 4.205, 22.427], [0.009, 9.455, 22.13], [7.789, 5.948, 21.936], [7.784, 9.45, 21.935], [6.638, 5.728, 17.933], [3.794, 9.453, 23.527], [3.653, 3.986, 19.763], [5.262, 5.954, 22.129], [4.948, 7.703, 23.948], [9.497, 4.14, 16.604], [2.536, 9.453, 21.944], [7.289, 5.964, 19.786], [1.357, 9.67, 17.785], [5.2, 4.008, 18.374], [4.45, 4.786, 13.793], [7.754, 7.702, 23.888], [9.549, 1.845, 18.616], [5.82, 1.287, 13.769], [1.131, 7.706, 22.428], [8.767, 7.24, 19.142], [2.503, 0.703, 23.898], [7.97, 9.256, 19.871], [1.034, 7.563, 20.369], [3.799, 5.953, 23.524], [3.729, 0.015, 19.541], [6.383, 4.205, 22.422], [7.164, 3.132, 18.023], [10.194, 7.706, 23.952], [4.95, 4.204, 23.949], [2.506, 7.706, 23.9], [5.674, 8.586, 17.879], [6.37, 4.167, 20.258], [9.042, 9.453, 23.519], [2.539, 5.957, 21.943], [0.012, 2.456, 22.13], [5.258, 9.456, 22.132], [4.832, 7.717, 12.836], [9.044, 2.454, 23.52], [1.962, 9.414, 19.726], [5.53, 0.206, 18.018], [4.945, 0.705, 23.951], [8.049, 2.595, 19.687], [7.752, 0.706, 23.884], [10.192, 0.704, 23.948], [7.468, 4.352, 16.349], [9.867, 9.662, 19.562], [7.755, 4.207, 23.897], [6.559, 7.755, 20.36], [6.375, 0.705, 22.419], [7.786, 2.462, 21.936], [9.829, 10.42, 17.705], [0.015, 5.956, 22.135], [10.197, 4.203, 23.95], [6.956, 0.691, 20.11], [1.129, 0.705, 22.426], [9.044, 5.952, 23.522], [8.157, 6.151, 15.641], [4.819, 2.046, 18.61], [6.378, 7.705, 22.418], [3.264, 7.758, 19.256], [2.686, 5.753, 19.585], [5.228, 7.472, 15.473], [1.104, 5.932, 18.239], [2.537, 2.451, 21.945], [10.336, 6.002, 19.711], [5.26, 2.456, 22.131], [3.019, 1.933, 19.711], [3.808, 5.622, 17.8], [3.872, 10.092, 16.928], [2.169, 2.002, 17.901], [7.369, 3.044, 14.937], [0.239, 1.162, 16.287], [0.296, 4.057, 11.264], [1.402, 1.58, 11.255], [4.408, 9.653, 14.207], [7.386, 7.872, 16.566], [8.291, 0.694, 14.685], [0.06, 7.581, 14.189], [0.208, 5.532, 15.227], [8.891, 4.557, 19.779], [3.573, 4.754, 15.548], [3.331, 1.492, 14.847], [2.084, 8.001, 13.607], [9.555, 9.665, 14.194], [2.489, 6.626, 15.262], [9.348, 8.992, 16.292], [0.435, 2.922, 17.258], [3.736, 7.838, 17.159], [1.137, 4.514, 20.342], [7.74, 9.96, 18.0], [6.228, 0.943, 16.332]]}, "structure_after_r2SCAN": {"cell_angstrom": [10.5, 10.5, 29.0], "elements": "O O O O O O O O Si O Si O O O Si O Si O O Si O Si O O Si Si Si O O O Si O O O Si O Si O O O Si O O O O O O O O Si Si Si Si O Si O O O O Si O O Si O Si O Si O O O Si Si Hf O O Hf Hf O O O O Hf O O O O O Hf O Hf O O O O Hf O O Hf O Hf O Hf O O O O O O Hf O O O O Hf Hf Hf O Hf O O Hf O O O Hf O Hf O O O Hf Hf O O Hf O Hf O O O Hf O Hf O O O O O Ce O O Ce O O Ce O Sc O Ce Ce O O Sc Ce O O O", "tags": "00101010110110110010100000011110010101010110100010100010111100111010101121212222121221211112112121121212221122221211212211212212212211211112121111111111111111111111111", "positions_angstrom": [[5.346, 7.885, 5.367], [6.791, 5.822, 5.768], [0.82, 9.715, 10.016], [0.037, 2.566, 6.583], [9.352, 7.916, 10.24], [3.437, 4.273, 8.002], [0.333, 5.026, 13.23], [1.665, 0.792, 5.615], [5.287, 7.257, 11.366], [7.702, 9.981, 10.31], [1.586, 2.216, 6.377], [7.257, 4.657, 9.793], [1.166, 1.032, 20.208], [2.336, 8.826, 7.114], [7.966, 0.818, 9.401], [1.769, 3.627, 9.761], [7.77, 0.373, 6.216], [4.191, 5.452, 5.744], [8.69, 3.383, 11.614], [1.474, 7.513, 7.59], [5.96, 3.6, 11.854], [8.383, 5.905, 6.037], [7.542, 0.557, 7.812], [5.347, 9.317, 7.564], [9.937, 8.491, 5.827], [5.214, 8.133, 8.678], [2.143, 9.734, 5.752], [1.153, 7.669, 11.664], [5.056, 4.267, 16.271], [4.537, 8.096, 10.135], [4.152, 0.847, 13.764], [5.153, 6.782, 7.763], [8.458, 3.424, 7.903], [3.283, 3.422, 11.977], [2.932, 2.97, 8.817], [6.894, 7.601, 11.404], [5.375, 6.476, 6.166], [9.57, 1.15, 9.745], [8.534, 5.994, 7.662], [6.928, 8.925, 14.304], [9.028, 3.075, 6.405], [1.35, 9.964, 14.721], [9.845, 5.013, 9.662], [8.937, 9.77, 5.917], [1.456, 4.296, 15.84], [9.098, 7.178, 5.291], [3.725, 9.862, 5.312], [1.899, 6.135, 6.81], [7.072, 2.003, 10.037], [8.52, 4.809, 8.773], [7.774, 8.358, 10.213], [2.922, 4.879, 6.571], [5.168, 9.394, 5.935], [10.449, 7.977, 7.282], [0.162, 0.487, 10.778], [0.84, 8.941, 5.048], [6.869, 7.997, 8.95], [3.539, 0.79, 12.248], [10.077, 10.466, 12.19], [2.981, 1.971, 11.284], [6.382, 10.398, 5.502], [2.355, 1.893, 7.764], [5.378, 8.548, 14.129], [3.773, 2.027, 9.857], [7.244, 3.404, 10.871], [8.192, 1.866, 5.708], [4.602, 4.414, 12.239], [2.261, 3.598, 5.78], [1.411, 7.313, 9.185], [8.988, 4.465, 5.553], [0.494, 8.13, 10.264], [6.73, 1.708, 14.848], [3.519, 2.718, 23.387], [4.728, 5.75, 11.267], [2.23, 4.471, 23.757], [2.002, 0.793, 16.176], [0.853, 4.47, 22.287], [-0.269, 9.72, 21.991], [7.511, 6.213, 21.796], [7.505, 9.715, 21.796], [6.406, 5.981, 17.789], [3.515, 9.718, 23.388], [3.403, 4.252, 19.653], [4.984, 6.219, 21.989], [4.67, 7.968, 23.808], [9.271, 4.376, 16.47], [2.257, 9.718, 21.804], [7.042, 6.222, 19.652], [1.129, 9.963, 17.711], [4.955, 4.26, 18.263], [4.325, 4.931, 13.717], [7.475, 7.967, 23.749], [9.326, 2.127, 18.518], [5.655, 1.398, 13.66], [0.852, 7.971, 22.289], [8.487, 7.507, 18.922], [2.224, 0.968, 23.759], [7.686, 9.538, 19.735], [0.788, 7.819, 20.214], [3.521, 6.218, 23.385], [3.519, 0.284, 19.467], [6.104, 4.47, 22.282], [6.935, 3.384, 17.902], [9.916, 7.971, 23.812], [4.671, 4.469, 23.81], [2.227, 7.971, 23.76], [5.494, 8.855, 17.78], [6.111, 4.442, 20.118], [8.764, 9.718, 23.38], [2.261, 6.222, 21.804], [-0.267, 2.72, 21.991], [4.98, 9.72, 21.992], [4.751, 7.851, 12.786], [8.766, 2.719, 23.381], [1.779, 9.68, 19.623], [5.323, 0.491, 17.911], [4.667, 0.97, 23.812], [7.82, 2.876, 19.566], [7.474, 0.971, 23.745], [9.914, 0.969, 23.809], [7.229, 4.569, 16.215], [9.572, 9.923, 19.469], [7.477, 4.472, 23.758], [6.316, 8.004, 20.227], [6.097, 0.97, 22.28], [7.508, 2.727, 21.797], [9.61, 10.687, 17.621], [-0.264, 6.221, 21.996], [9.918, 4.468, 23.811], [6.675, 0.956, 19.954], [0.85, 0.97, 22.287], [8.765, 6.217, 23.383], [7.955, 6.371, 15.525], [4.577, 2.309, 18.489], [6.1, 7.97, 22.279], [3.034, 7.997, 19.125], [2.419, 6.003, 19.445], [5.111, 7.583, 15.424], [0.835, 6.176, 18.066], [2.259, 2.716, 21.805], [10.079, 6.292, 19.534], [4.981, 2.72, 21.991], [2.787, 2.199, 19.617], [3.563, 5.868, 17.672], [3.648, 10.332, 16.87], [1.954, 2.274, 17.802], [7.142, 3.262, 14.798], [0.028, 1.436, 16.208], [0.238, 4.045, 11.269], [1.341, 1.6, 11.188], [4.249, 9.754, 14.219], [7.237, 8.064, 16.55], [8.129, 0.919, 14.611], [-0.086, 7.812, 14.065], [0.004, 5.769, 15.126], [8.639, 4.834, 19.65], [3.378, 5.002, 15.436], [3.175, 1.642, 14.764], [1.955, 8.289, 13.522], [9.331, 9.806, 14.121], [2.345, 6.89, 15.155], [9.179, 9.196, 16.243], [0.204, 3.188, 17.185], [3.576, 8.085, 17.045], [0.865, 4.79, 20.183], [7.525, 10.256, 17.861], [6.008, 1.199, 16.212]]}, "run_times": ["melt and quench of 2 cells with the learned potential PET-MAD, 64 runs (167 atoms): 2,553 to 7,236 s each on 4 vCPUs (AMD EPYC, Intel Xeon).", "r²SCAN relaxation, 128 runs (167 atoms): 514 to 8,829 s each on 16 vCPUs (AMD EPYC, Intel Xeon).", "HSE06 single point, 4 runs (167 atoms): 463 to 1,348 s each on 16 vCPUs (AMD EPYC, Intel Xeon)."]}